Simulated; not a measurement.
{"formula": "Mo5Ge3", "space_group": "P6_3/mcm", "property": "formation and cohesive energy", "units": {"formation energy": "eV per atom", "cohesive energy": "eV per atom"}, "notes": ["These energies are for 0 K, without zero-point motion, and without spin–orbit coupling unless their method names it.", "The starting structure is a calculated one from the Materials Project, with 16 atoms in the primitive cell.", "Each ground state has the lowest of a few collinear magnetic orders, which needn't be the real crystal's.", "A method without structure_from relaxed the crystal itself. Its time sums all of its runs on this crystal, with any search of magnetic orders. A method with structure_from starts from that ground state, whose runs its time leaves out, and so does one with relaxed_again_from, which then relaxes the crystal by its own method. Runs on elements and free atoms, which many crystals share, are mostly left out too. Machines differ, so like runs' times can differ severalfold. K-points are counted before symmetry."], "calculated": {"learned potentials": [{"method": "MACE-MPA-0 (a learned potential that was trained on PBE), at its own relaxed structure and not DFT's", "program": "UPET 0.3.1; MACE 0.3.16; ASE 3.30", "values": {"formation energy": -0.034}, "vCPU_hours": 0.2, "longest_run": "The learned potentials MACE-MPA-0, PET-MAD, PET-OMat and PET-OMATPES, relaxation in each (16 atoms): 30 s on 4 vCPUs (AMD EPYC)", "time_is_shared_with": ["PET-OMATPES", "PET-OMat"]}, {"method": "PET-OMat (a learned potential that was trained on PBE), at its own relaxed structure and not DFT's", "program": "UPET 0.3.1; MACE 0.3.16; ASE 3.30", "values": {"formation energy": -0.001}, "vCPU_hours": 0.2, "longest_run": "The learned potentials MACE-MPA-0, PET-MAD, PET-OMat and PET-OMATPES, relaxation in each (16 atoms): 30 s on 4 vCPUs (AMD EPYC)", "time_is_shared_with": ["PET-OMATPES", "MACE-MPA-0"]}, {"method": "PET-OMATPES (a learned potential that was trained on r²SCAN), at its own relaxed structure and not DFT's", "program": "UPET 0.3.1; MACE 0.3.16; ASE 3.30", "values": {"formation energy": -0.013}, "vCPU_hours": 0.2, "longest_run": "The learned potentials MACE-MPA-0, PET-MAD, PET-OMat and PET-OMATPES, relaxation in each (16 atoms): 30 s on 4 vCPUs (AMD EPYC)", "time_is_shared_with": ["PET-OMat", "MACE-MPA-0"]}], "the local density approximation": [{"method": "LDA", "program": "our DFT code", "notes": ["Its PAW files were made for PBE, and in tests two programs' LDA formation energies typically differed by 0.01 eV per atom, and by 0.02 in oxides."], "values": {"formation energy": -0.071}, "magnetic_order": "none", "vCPU_hours": 0.36, "longest_run": "Our DFT code, LDA single point (16 atoms, 175 k-points, spin-polarised, light settings): 31 s on 4 vCPUs (Intel Xeon)"}], "GGAs": [{"method": "AM05", "program": "VASP 6.6.1", "values": {"formation energy": -0.081}, "magnetic_order": "none"}, {"method": "BLYP", "program": "our DFT code", "values": {"formation energy": 0.156}, "magnetic_order": "none", "vCPU_hours": 0.69, "longest_run": "Our DFT code, BLYP single point (16 atoms, 175 k-points, spin-polarised, light settings): 33 s on 4 vCPUs (AMD EPYC)"}, {"method": "PBE", "program": "VASP 6.6.1", "values": {"formation energy": -0.006}, "magnetic_order": "none"}, {"method": "PBE", "program": "our DFT code", "values": {"formation energy": -0.01}, "magnetic_order": "none", "vCPU_hours": 0.79, "longest_run": "Our DFT code, PBE single point (16 atoms, 175 k-points, spin-polarised, light settings): 45 s on 4 vCPUs (Intel Xeon)"}, {"method": "PBEsol", "program": "our DFT code", "values": {"formation energy": -0.07}, "magnetic_order": "none", "vCPU_hours": 0.49, "longest_run": "Our DFT code, PBEsol single point (16 atoms, 175 k-points, spin-polarised, light settings): 37 s on 4 vCPUs (Intel Xeon)"}, {"method": "PBEsol", "program": "VASP 6.6.1", "values": {"formation energy": -0.065}, "magnetic_order": "none"}, {"method": "revPBE", "program": "our DFT code", "values": {"formation energy": 0.005}, "magnetic_order": "none", "vCPU_hours": 0.74, "longest_run": "Our DFT code, revPBE single point (16 atoms, 175 k-points, spin-polarised, light settings): 47 s on 4 vCPUs (Intel Xeon)"}, {"method": "RPBE", "program": "our DFT code", "values": {"formation energy": 0.011}, "magnetic_order": "none", "vCPU_hours": 0.8, "longest_run": "Our DFT code, RPBE single point (16 atoms, 175 k-points, spin-polarised, light settings): 42 s on 4 vCPUs (Intel Xeon)"}], "GGAs with dispersion forces": [{"method": "BEEF-vdW", "program": "VASP 6.6.1", "values": {"formation energy": 0.01}, "magnetic_order": "none"}, {"method": "optB86b-vdW", "program": "VASP 6.6.1", "values": {"formation energy": -0.021}, "magnetic_order": "none"}, {"method": "optB88-vdW", "program": "VASP 6.6.1", "values": {"formation energy": 0.033}, "magnetic_order": "none"}, {"method": "PBE+D3", "program": "our DFT code", "values": {"formation energy": -0.069}, "magnetic_order": "none", "vCPU_hours": 0.74, "longest_run": "Our DFT code, PBE+D3 single point (16 atoms, 175 k-points, spin-polarised, light settings): 37 s on 4 vCPUs (Intel Xeon)"}, {"method": "rev-vdW-DF2", "program": "VASP 6.6.1", "values": {"formation energy": -0.005}, "magnetic_order": "none"}, {"method": "revPBE+D3", "program": "our DFT code", "values": {"formation energy": -0.111}, "magnetic_order": "none", "vCPU_hours": 0.82, "longest_run": "Our DFT code, revPBE+D3 single point (16 atoms, 175 k-points, spin-polarised, light settings): 45 s on 4 vCPUs (Intel Xeon)"}, {"method": "rVV10", "program": "VASP 6.6.1", "values": {"formation energy": 0.064}, "magnetic_order": "none"}, {"method": "vdW-DF-cx", "program": "VASP 6.6.1", "values": {"formation energy": -0.052}, "magnetic_order": "none"}, {"method": "vdW-DF2", "program": "VASP 6.6.1", "values": {"formation energy": 0.221}, "magnetic_order": "none"}, {"method": "vdW-DF3-opt2", "program": "VASP 6.6.1", "values": {"formation energy": -0.008}, "magnetic_order": "none"}, {"method": "BEEF-vdW, with its ensemble's spread", "program": "VASP 6.6.1", "relaxed_again_from": "r²SCAN", "uncertainty_of_the_calculation": {"formation energy": 0.12}, "values": {"formation energy": 0.01}}], "meta-GGAs": [{"method": "LAK", "program": "VASP 6.6.1", "values": {"formation energy": 0.016}, "magnetic_order": "ferromagnetic"}, {"method": "MS2", "program": "VASP 6.6.1", "values": {"formation energy": -0.07}, "magnetic_order": "none"}, {"method": "OFR2", "program": "VASP 6.6.1", "notes": ["In our tests this functional took one or more elements, which it isn't run on, to energies that seem too low by over 0.1 eV per atom. A compound could do the same."], "values": {"formation energy": -0.003}, "magnetic_order": "none"}, {"method": "revTPSS", "program": "VASP 6.6.1", "notes": ["In our tests this functional took one or more elements, which it isn't run on, to energies that seem too low by over 0.1 eV per atom. A compound could do the same."], "values": {"formation energy": -0.123}, "magnetic_order": "none"}, {"method": "r²SCAN", "program": "our DFT code", "values": {"formation energy": 0.006, "cohesive energy": 4.97}, "magnetic_order": "ferromagnetic, undecided", "vCPU_hours": 2.2, "longest_run": "Our DFT code, r²SCAN single point (16 atoms, 175 k-points, spin-polarised, light settings): 1.8 min on 4 vCPUs (Intel Xeon)"}, {"method": "r²SCAN", "program": "VASP 6.6.1", "values": {"formation energy": 0.001, "cohesive energy": 4.96}, "magnetic_order": "ferromagnetic, undecided"}, {"method": "r²SCAN", "program": "ABINIT 10.8.3", "values": {"formation energy": 0.012}, "magnetic_order": "ferromagnetic, undecided"}, {"method": "r²SCAN+D3", "program": "our DFT code", "values": {"formation energy": -0.023}, "magnetic_order": "ferromagnetic, undecided", "vCPU_hours": 2.9, "longest_run": "Our DFT code, r²SCAN+D3 single point (16 atoms, 175 k-points, spin-polarised, light settings): 1.9 min on 16 vCPUs (Intel Xeon)"}, {"method": "r²SCAN+D4", "program": "our DFT code", "values": {"formation energy": -0.012}, "magnetic_order": "antiferromagnetic, undecided", "vCPU_hours": 3.1, "longest_run": "Our DFT code, r²SCAN+D4 single point (16 atoms, 175 k-points, spin-polarised, light settings): 1.9 min on 4 vCPUs (Intel Xeon)"}, {"method": "r²SCAN+rVV10", "program": "our DFT code", "values": {"formation energy": -0.016, "cohesive energy": 5.29}, "magnetic_order": "antiferromagnetic, undecided", "vCPU_hours": 3.2, "longest_run": "Our DFT code, r²SCAN+rVV10 single point with band energies (32 atoms, 240 k-points, bands at 110 k-points, spin-polarised): 3.8 min on 16 vCPUs (Intel Xeon)"}, {"method": "r²SCAN-L", "program": "VASP 6.6.1", "notes": ["In our tests this functional took one or more elements, which it isn't run on, to energies that seem too low by over 0.1 eV per atom. A compound could do the same."], "values": {"formation energy": 0.031}, "magnetic_order": "none"}, {"method": "SCAN", "program": "VASP 6.6.1", "values": {"formation energy": -0.036}, "magnetic_order": "ferromagnetic, undecided"}], "hybrid functionals": [{"method": "B3LYP", "program": "our DFT code", "values": {"formation energy": 0.142}, "magnetic_order": "antiferromagnetic", "vCPU_hours": 106, "longest_run": "Our DFT code, B3LYP relaxation (32 atoms, 18 k-points, spin-polarised, 7 steps): 2.6 h on 32 vCPUs (Intel Xeon)"}, {"method": "HSE06", "program": "our DFT code", "values": {"formation energy": -0.008}, "magnetic_order": "ferromagnetic, undecided", "vCPU_hours": 34, "longest_run": "Our DFT code, HSE06 relaxation (32 atoms, 18 k-points, spin-polarised, 6 steps): 32 min on 32 vCPUs (AMD EPYC)"}, {"method": "HSE06", "program": "VASP 6.6.1", "values": {"formation energy": -0.013}, "magnetic_order": "ferromagnetic"}, {"method": "HSE06+D3", "program": "our DFT code", "values": {"formation energy": -0.08}, "magnetic_order": "antiferromagnetic, undecided", "vCPU_hours": 95, "longest_run": "Our DFT code, HSE06+D3 relaxation (32 atoms, 18 k-points, spin-polarised, 7 steps): 1.8 h on 32 vCPUs (Intel Xeon)"}, {"method": "HSEsol", "program": "our DFT code", "values": {"formation energy": -0.036}, "magnetic_order": "ferromagnetic, undecided", "vCPU_hours": 46, "longest_run": "Our DFT code, HSEsol relaxation (32 atoms, 18 k-points, spin-polarised, 6 steps): 44 min on 32 vCPUs (Intel Xeon)"}, {"method": "PBE0", "program": "our DFT code", "values": {"formation energy": -0.012}, "magnetic_order": "antiferromagnetic", "vCPU_hours": 54, "longest_run": "Our DFT code, PBE0 relaxation (32 atoms, 18 k-points, spin-polarised, 6 steps): 52 min on 32 vCPUs (AMD EPYC)"}, {"method": "r²SCAN0", "program": "our DFT code", "values": {"formation energy": -0.005}, "magnetic_order": "antiferromagnetic, undecided", "vCPU_hours": 62, "longest_run": "Our DFT code, r²SCAN0 relaxation (32 atoms, 18 k-points, spin-polarised, 6 steps): 60 min on 32 vCPUs (Intel Xeon)"}, {"method": "r²SCANh", "program": "our DFT code", "values": {"formation energy": 0.004}, "magnetic_order": "antiferromagnetic, undecided", "vCPU_hours": 38, "longest_run": "Our DFT code, r²SCANh relaxation (32 atoms, 18 k-points, spin-polarised, 6 steps): 44 min on 32 vCPUs (Intel Xeon)"}], "the RPA": [{"method": "RPA", "program": "VASP 6.6.1", "structure_from": "r²SCAN", "magnetic_order_of_its_ground_state": "ferromagnetic, undecided", "uncertainty_of_the_calculation": {"formation energy": 0.04, "cohesive energy": 0.09}, "notes": ["The RPA's orbitals, r²SCAN's and not PBEsol's, were chosen here partly because they matched measured energies and volumes slightly better, in tests that may have included this crystal."], "values": {"formation energy": -0.06, "cohesive energy": 5.47}}]}, "without_a_value": [{"methods": ["PBE+U in our DFT code"], "why": "Our set-up doesn't run it: PBE+U's Hubbard U and elements' energies were fitted to oxides, and don't hold in an alloy."}, {"methods": ["AFQMC on cohesion, on r²SCAN in our DFT code"], "why": "Our set-up doesn't run it: As it's set up here, AFQMC walks closed shells at one k-point, so it takes only an insulator without moments, and this crystal isn't one."}, {"methods": ["diffusion Monte Carlo on cohesion, on r²SCAN in our DFT code"], "why": "Our set-up doesn't run it: As it's set up here, diffusion Monte Carlo takes only an insulator without moments, and this crystal isn't one."}]}